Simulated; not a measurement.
{"formula": "LuMnO3", "space_group": "Pnma", "property": "magnetic ground state among collinear orders", "method": {"name": "r²SCAN+U (U = 1.7 eV on Mn)", "program": "dft", "known_error": "On oxides and halides with a U in our tests, it told rightly whether a magnet has a net moment or is an antiferromagnet in 158 of 184, missed measured ordered moments by 0.3 μB on average, and gave an order to 10 of 11 that really have none. Its competing phases and elements may have used one too. Put on one zero, their energies agreed within 0.13 meV per atom in nine of ten, but about one magnetic run in fifty ended in another state."}, "notes": ["The moments are spins alone, and a site's is that within a sphere whose radius is about 0.4 of its atom's shortest bond.", "A label such as O2 counts that element's sites, in the structure's order.", "A real form can lie above another if it is made at high pressure or temperature. DFT can also misrank two forms, as r²SCAN puts rutile above anatase, and hcp Co above bcc.", "In our tests on oxides, the gap in r²SCAN with a U missed measured ones by 0.5 eV on average, and was about as often too wide as too narrow."], "caution": "Some of these results are doubtful; see the notes after them.", "values": {"magnetic_order": "ferromagnetic", "kind_of_order_is_decided_in_this_method": true, "net_moment_μB_per_formula_unit": 4.0, "magnetisation_T": 0.85, "site_moments_μB": {"Mn": 3.34, "O2": 0.04}, "list_of_orders": [{"order": "parallel spins", "energy_meV_per_magnetic_atom": 0}, {"order": "spins opposed in half of the Mn–Mn pairs at 3.66 Å, none at 3.89 Å and none at 5.21 Å", "energy_meV_per_magnetic_atom": 2.4}, {"order": "spins opposed in all of the Mn–Mn pairs at 3.66 Å, none at 3.89 Å and none at 5.21 Å", "energy_meV_per_magnetic_atom": 4.6}, {"order": "spins opposed in none of the Mn–Mn pairs at 3.66 Å, 1/4 at 3.89 Å and half at 5.21 Å", "energy_meV_per_magnetic_atom": 6.9}, {"order": "spins opposed in none of the Mn–Mn pairs at 3.66 Å, all at 3.89 Å and none at 5.21 Å", "energy_meV_per_magnetic_atom": 33}]}, "measured": ["The measured magnetic order is antiferromagnetic, in a noncollinear E-type pattern, by neutron diffraction, at low temperature (Mukherjee et al., Physical Review B, 2017).", "A real order can be non-collinear, or repeat over a longer distance than any of the few arrangements that are calculated.", "Measured: ordered moment 3.37 μB (for Mn, 8 K, neutron powder diffraction)."], "structure": {"cell": {"a": 5.775, "b": 7.327, "c": 5.205}, "sites": [["Lu", "4c", 0.0849, 0.25, 0.4808], ["Mn", "4a", 0, 0, 0], ["O", "4c", 0.4536, 0.25, 0.6252], ["O", "8d", 0.1707, 0.5586, 0.6974]], "relaxed_in": "r²SCAN+U (U = 1.7 eV on Mn)", "starting_structure": "a calculated one from the Materials Project"}, "ground_state": {"method": "r²SCAN+U", "program": "dft", "energy_above_hull_meV_per_atom": 34}, "notes_on_the_results": {"notes": ["By their coarse meshes of k-points, the list's energies can be several meV off.", "The crystal lies 34 meV per atom above another structure of this formula, a measured one (COD 2200582) in space group P6_3cm.", "The pairs that O bridges at over 140° are Mn–O–Mn at 3.89 Å (142°).", "This is the lowest state found from 18 collinear starts. The list's distances and energies, per Mn, are from rougher runs with fewer k-points, on the structure relaxed from parallel spins. With the two compared states relaxed and with the full k-points, the best other state of short period lies 4.3 meV per Mn higher. An order that turns over less often, as with two layers up and two down, lies closer to parallel spins, at +2.4 meV per Mn with the full k-points, but isn't counted as the best other state. The gap depends on the magnetic order: on the k-points of the final runs in r²SCAN+U, an order with opposed spins at +4.3 meV per Mn has a gap about 0.8 eV wider than the given order's. The list leaves out further states, from +13.0 up.", "The electrons with a U may settle in several states, and this is the lowest that a search found in this cell."]}}